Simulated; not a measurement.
{"formula": "La3Ga3Ge", "space_group": "Imm2", "property": "magnetic ground state among collinear orders", "method": {"name": "r²SCAN", "program": "dft", "known_error": "On metals with no moment on V to Ni or in an f shell in our tests, it told rightly whether a magnet has a net moment or is an antiferromagnet in 4 of 7, gave moments to 7 of 18 that have no magnetic order, and made weak magnets' moments several times too large. Its competing phases and elements may have used any of our builds. Put on one zero, their energies agreed within 0.13 meV per atom in nine of ten, but about one magnetic run in fifty ended in another state."}, "notes": ["The moments are spins alone, and a site's is that within a sphere whose radius is about 0.4 of its atom's shortest bond.", "A label such as La1 counts that element's sites, in the structure's order.", "The polarisation is averaged over about 0.1 eV."], "caution": "Some of these results are doubtful; see the notes after them.", "values": {"magnetic_order": "ferromagnetic", "kind_of_order_is_decided_in_this_method": false, "net_moment_μB_per_formula_unit": 1.08, "magnetisation_T": 0.068, "site_moments_μB": {"La1": 0.17, "La2": 0.19}, "spin_polarisation_at_fermi_level_percent": 29, "list_of_orders": [{"order": "parallel spins", "energy_meV_per_magnetic_atom": 0}, {"order": "spins opposed in all of the La1–La2 pairs at 7.09 Å (0.2 μB on only half of the La)", "energy_meV_per_magnetic_atom": 1.4}, {"order": "no moments", "energy_meV_per_magnetic_atom": 17.1}]}, "structure": {"cell": {"a": 4.229, "b": 4.523, "c": 19.145}, "sites": [["La", "2a", 0, 0, 0], ["La", "2a", 0, 0, 0.3702], ["La", "2b", 0, 0.5, 0.6825], ["Ga", "2a", 0, 0, 0.5438], ["Ga", "2a", 0, 0, 0.8221], ["Ga", "2b", 0, 0.5, 0.2508], ["Ge", "2b", 0, 0.5, 0.1207]], "relaxed_in": "r²SCAN", "starting_structure": "a calculated one from the Alexandria database"}, "ground_state": {"method": "r²SCAN", "program": "dft", "energy_above_hull_meV_per_atom": 58}, "notes_on_the_results": {"notes": ["By their coarse meshes of k-points, the list's energies can be several meV off.", "The magnetic order is undecided, since the lowest states are too close to rank with confidence. One of them has opposed spins and no net moment, and the values are for another. DFT often gives a metal weak moments that the real one lacks, so this one's may not be real.", "No state is clearly lower than this one, of those found from 12 collinear starts. The list's distances and energies, per magnetic atom, are from rougher runs with fewer k-points, on the structure relaxed from parallel spins. With the full k-points, and relaxed only where that promised a gain, the best other state lies 3.5 meV per magnetic atom higher. One rougher run, whose opposed spins are slight within the atomic spheres, ended 0.4 meV per magnetic atom above parallel spins, and isn't counted among the other states. The atoms that count as magnetic here are 2/3 of the La."]}}